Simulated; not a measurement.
{"formula": "ScCoB4", "space_group": "Pbam", "property": "relaxed structure and formation energy", "method": {"name": "r²SCAN", "program": "dft", "known_error": "On alloys and other crystals with few anions or none in our tests, it missed measured formation enthalpies by 0.05 eV per atom and volumes by 1.5% on average. Its competing phases and elements may have used one too. Put on one zero, their energies agreed within 0.13 meV per atom in nine of ten, but about one magnetic run in fifty ended in another state."}, "notes": ["A learned potential took the relaxation's first steps, and DFT finished it. No distortion of lower symmetry was looked for, except any that an order of spins or orbitals brings, so the crystal may be unstable against one.", "The hull is built from a list of measured and predicted phases of these elements, in the same method. Most of those were relaxed by a learned potential and then loosely by DFT, which in a few left the potential's cell as it was.", "In our tests the cohesive energies of 22 transition metals missed by 0.4 eV per atom on average, and a compound carries its elements' errors in proportion.", "The states at the Fermi level are averaged over about 0.1 eV.", "A label such as B1 counts that element's sites, in the structure's order.", "Our list of phases has no other structure of this formula, so none was compared.", "r²SCAN puts the magnetic metals Cr, Fe and Co too low in energy beside many of their compounds, so one that has been made can seem unstable, most of all where that element is among its competing phases. In our tests, the formation energies of CoSb, Co₂P, Zr₂Co, HfCo₂, FeGe, FeSi and Cr₃Si lay about 0.1 to 0.2 eV per atom above measured ones, but those of Pt's alloys with Cr or Fe (CrPt₃, FePt, FePt₃ and Fe₃Pt) lay about as far below."], "structure": {"cell": {"a": 5.757, "b": 11.142, "c": 3.204}, "sites": [["Sc", "4g", 0.13, 0.1497, 0], ["Co", "4g", 0.1363, 0.41, 0], ["B", "4h", 0.0215, 0.6936, 0.5], ["B", "4h", 0.1133, 0.5477, 0.5], ["B", "4h", 0.1353, 0.9684, 0.5], ["B", "4h", 0.2115, 0.814, 0.5]], "relaxed_in": "r²SCAN", "before_relaxation": {"source": "a calculated one from the Materials Project", "space_group": "Pbam", "cell": {"a": 5.769, "b": 11.134, "c": 3.216}, "sites": [["Sc", "4g", 0.1304, 0.1495, 0], ["Co", "4g", 0.1358, 0.41, 0], ["B", "4h", 0.0216, 0.6941, 0.5], ["B", "4h", 0.1133, 0.5482, 0.5], ["B", "4h", 0.1349, 0.969, 0.5], ["B", "4h", 0.2108, 0.8139, 0.5]]}}, "values": {"formation_energy_eV_per_atom": -0.651, "energy_above_hull_meV_per_atom": 0, "cohesive_energy_eV_per_atom": 6.24, "band_gap_eV": 0.0, "states_at_fermi_level_per_eV_per_atom": 0.31, "unenhanced_sommerfeld_coefficient_mJ_per_K2_per_mol_of_atoms": 0.73, "density_g_per_cm3": 4.76, "volume_Å3_per_atom": 8.56, "magnetic_order": "none", "dimensions_of_bonding": 3, "is_polar": false, "nearest_neighbours_Å": {"B–B": 1.68, "Co–B": 2.12, "Sc–B": 2.46}, "neighbours": {"Sc": "14 B at 2.46 to 2.61 Å, 4 Co (1 at 2.90, 1 at 2.92 and 2 at 2.99 Å) and 5 Sc (2 at 3.20, 2 at 3.64 and 1 at 3.66 Å)", "Co": "10 B at 2.12 to 2.22 Å, 1 Co at 2.55 Å and 4 Sc (1 at 2.90, 1 at 2.92 and 2 at 2.99 Å)", "B1": "3 B (1 at 1.71, 1 at 1.73 and 1 at 1.79 Å), 2 Co at 2.17 Å and 4 Sc (2 at 2.53 and 2 at 2.61 Å)", "B2": "3 B (1 at 1.68, 1 at 1.70 and 1 at 1.71 Å), 4 Co (2 at 2.20 and 2 at 2.22 Å) and 2 Sc at 2.46 Å", "B3": "3 B (1 at 1.70, 1 at 1.71 and 1 at 1.78 Å), 2 Co at 2.17 Å and 4 Sc at 2.58 Å", "B4": "3 B (1 at 1.73, 1 at 1.78 and 1 at 1.79 Å), 2 Co at 2.12 Å and 4 Sc (2 at 2.57 and 2 at 2.60 Å)"}, "lowest_mixture_of_other_formulas": [{"formula": "Sc2CoB6", "space_group": "Pbam", "share_of_atoms": 0.75, "formation_energy_eV_per_atom": -0.752, "structure_is_from": "OQMD"}, {"formula": "CoB", "space_group": "Pnma", "share_of_atoms": 0.167, "formation_energy_eV_per_atom": -0.287, "structure_is_from": "the Materials Project"}, {"formula": "B", "share_of_atoms": 0.083}], "energy_above_that_mixture_meV_per_atom": -39}, "notes_on_the_results": {"notes": ["The formation energy is relative to hcp Sc (ferromagnetic in r²SCAN, unlike the real metal; the moments lower it by about 40 meV per atom), ferromagnetic fcc Co (lower in r²SCAN than its usual form) and α-rhombohedral B.", "The relaxed crystal is itself among the listed phases, one from the Materials Project, and the Materials Project or the COD lists a sample in its space group.", "No lower state came from starting with parallel or opposed spins."]}, "run_times": {"relaxation_and_ground_state": ["The learned potential PET-OMat, first guess at the structure, which DFT may not use (24 atoms): 10 s on 4 vCPUs (AMD EPYC).", "r²SCAN single point, 2 runs (24 atoms): 18 s (144 k-points, light settings) and 23 s (40 k-points, spin-polarised) on 4 vCPUs (AMD EPYC).", "r²SCAN single point, 9 runs: from 11 s (24 atoms, 144 k-points, spin-polarised, light settings) to 31 s (48 atoms, 72 k-points, spin-polarised, light settings) on 16 vCPUs, summing to 2.5 min.", "r²SCAN relaxation (24 atoms, 180 k-points, 6 steps): 15 s on 16 vCPUs (AMD EPYC).", "r²SCAN single point with band energies (24 atoms, 216 k-points, bands at 203 k-points): 19 s on 16 vCPUs (AMD EPYC).", "Together these used 53 vCPU-minutes."]}}